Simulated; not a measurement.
{"formula": "HgBeSe2", "space_group": "Pna2_1", "property": "point defect", "of": {"defect": "Se vacancy", "site": ["Se", "4a", 0.1103, 0.1527, 0.5978]}, "method": {"name": "HSE06 supercell at one k-point, with the atoms held where r²SCAN left them after a search in PBEsol, and corrected for its size", "program": "VASP 6.6.1, with our DFT code for the band gap and the permittivities, and pydefect 0.10.1 for the correction", "known_error": "Seven anion vacancies' levels were 0.5 eV from measured ones on average."}, "notes": ["The remaining notes are on the crystal's structure and ground state.", "The gap in r²SCAN is typically 20 to 30% too narrow, by our tests.", "With spin–orbit coupling a gap in r²SCAN is usually too narrow, so it needn't be nearer the real one than the gap without."], "caution": "Some of these results are doubtful; see the notes after them.", "structure": {"cell": {"a": 6.797, "b": 8.027, "c": 6.567}, "sites": [["Hg", "4a", 0.0879, 0.1249, 0], ["Be", "4a", 0.0712, 0.6256, 0.0068], ["Se", "4a", 0.0536, 0.5962, 0.6653], ["Se", "4a", 0.1103, 0.1527, 0.5978]], "relaxed_in": "r²SCAN", "starting_structure": "a calculated one from the Alexandria database"}, "values": {"host_band_gap_eV": 1.92, "stable_charges": [2, 0, -2], "transition_levels": [{"charges": "+2/0", "above_valence_band_eV": 0.94, "below_conduction_band_eV": 0.98}, {"charges": "0/-2", "above_valence_band_eV": 1.8, "below_conduction_band_eV": 0.11}]}, "ground_state": {"method": "r²SCAN", "program": "our DFT code", "energy_above_hull_meV_per_atom": 30, "magnetic_order": "none"}, "notes_on_the_results": {"notes": ["Charges from +2 to −2 were calculated, in a supercell of 48 atoms whose images lie 9.5 Å apart. There, at one mean-value k-point, away from Γ, VASP relaxed 17 defect structures with PBEsol, and then, with r²SCAN, the best at each charge that the defect held. A relaxation stops, often at its first step in the second functional, once it is predicted to gain under 4 meV more in the first or 8 meV in the second, and that gain is counted. One that runs out of steps may have up to 50 meV left. The size correction (after Kumagai and Oba) uses a static permittivity of 13.3 to 14.6 by axis. Of two sites it is on the one that is lowest at a charge of +2, by 0.01 eV in PBEsol. Its other charges were started only there, and on another site its levels may differ.", "VASP then ran HSE06 on six of the defect's structures and on the perfect cell, with the atoms held. Those are the states that were stable in r²SCAN or might become so, and the hybrid hasn't tested any other charge. The valence-band top is the perfect cell's highest level, moved by r²SCAN's step from its k-point to the true top, and the gap of 1.9 eV is HSE06's by our DFT code. These values leave out spin–orbit coupling, which narrows the ground state's gap by 0.10 eV.", "As the Fermi level rises through the gap, the defect's charge goes from +2 to 0, then −2. (+2/0) lies 0.94 eV above the valence-band top and 0.98 eV below the conduction-band bottom. It takes more than one electron at once (negative U), and there the charge +1 lies 0.58 eV higher. (0/−2) lies 1.80 eV above the valence-band top and 0.11 eV below the conduction-band bottom. It takes more than one electron at once (negative U), and there the charge −1 lies 0.11 eV higher.", "Counting from the valence-band top, the study from r²SCAN's energies, in the same gap, has (+2/0) at 0.73 eV; (0/−2) at 1.65 eV.", "At a charge of +2, its 2 nearest Be (at first 2.25 Å away) move about 0.6 Å outwards, and its 2 nearest Hg (at first 2.66 to 2.68 Å away) move about 0.55 Å outwards. At a charge of 0, one Hg atom nearby moves 2.2 Å, into the empty site, and then has 2 Be at 2.76 to 2.80 Å and 1 Hg at 3.20 Å. At a charge of −2, one Hg atom nearby moves 1.8 Å towards the site, and then has 2 Be at 2.51 to 3.21 Å and 2 Hg at 2.97 to 3.32 Å, while one other Hg atom moves 1.6 Å towards the site.", "That near the conduction-band bottom, and at so high a charge, (0/−2) may not lie in the gap at all, given the error of the correction for the cell's size.", "At a charge of 0 it has in effect become Hg on Se's site beside a vacancy of Hg. No barrier to that change was calculated, so a plain vacancy may persist, with other levels. Only the nearest neighbours are listed, so longer bonds may be left out."]}, "run_times": {"this_property": ["Our DFT code, r²SCAN single point (16 atoms, 36 k-points): 16 s on 4 vCPUs (AMD EPYC).", "Our DFT code, HSE06 single point (16 atoms, 54 k-points): 5.3 min on 16 vCPUs (Intel Xeon).", "Our DFT code, r²SCAN single point with band energies (16 atoms, 54 k-points, bands at 4 k-points): 27 s on 4 vCPUs (AMD EPYC).", "Our DFT code, r²SCAN DFPT Γ-point phonons, permittivity and Born charges with their ground state (16 atoms, 72 k-points, further k-points of its own for the field's response): 3.0 min on 16 vCPUs (AMD EPYC).", "pydefect, finite-size charge corrections, 29 runs: 2 to 4 s each on 4 vCPUs (AMD EPYC), summing to 67 s.", "Its runs, timed or not, include those on the perfect crystal, and the semilocal search for the defect's structures."]}}